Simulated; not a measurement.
{"property": "core-level binding energies and their shifts (XPS)", "surface": "bare TiN(100)", "species": "Si(nPr)Cl3 (trichloro(propyl)silane), adsorbed whole. 3 of its Cl are each bonded to 1 Ti of the surface; its Si is bonded to 1 N of the surface. Within the slab 1 Ti–N bond opened.", "structure_from": "r²SCAN+rVV10 in our DFT code relaxed it, after a search with a learned potential. It's the lowest structure found in which the adsorbate stays whole, but the search also met a lower product of a reaction. In that functional it lies at -1.91 eV from the clean slab and the free adsorbate.", "series": ["Core levels after adsorption of Si(nPr)Cl3 on the metals, nitrides and oxides that meet in selective deposition, changing the surface"], "slab": "The slab was cut from the bulk crystal, with 4 atomic layers. The lowest 2 are held at the bulk's places. Here its cell has 52 Ti, 52 N, Si, 3 C, 7 H and 3 Cl in all, on 1.16 nm², which makes 0.86 of the added species per nm².", "definition": "A binding energy is the energy that takes one electron out of that atom's core shell, with the other electrons relaxed and the nuclei held, as in the main line of an X-ray photoelectron spectrum (XPS). It counts from the Fermi level. For a shift from a gas, the clean face's work function is added. A shift is this line less the other, so that a positive one is a higher binding energy. Its initial-state part is the change in the depth of the shell's Kohn–Sham level without a hole, and its final-state part is the rest, which is negative where the hole is better screened. Satellites, multiplets and vibrations are left out.", "method": "Plane-wave PAW DFT in VASP 6.6.1, in r²SCAN, RPBE and PBEsol, all on that one structure, with a cutoff of 450 eV, real-space projectors, Gaussian smearing of 0.15 eV, a Γ-centred 3×3 mesh, and the Coulomb kernel cut off across the vacuum. The PAW files are Ti_sv, N_GW, Si_GW, C, H and Cl_GW. Each energy is the difference of two self-consistent total energies, with and without the hole (ΔSCF). The hole is spherical and has no spin, and the rest of the core is frozen. The runs have no spin. The electron goes to the Fermi level. Our own classical correction, for a charge and its mirror image with the calculated dipole, takes out the repulsion of the hole's periodic images. Charges are Bader's, from critic2, and count the hole's own. They're only a rough guide to a shift, since a hole makes its atom's basin swell, and the border between two atoms of one element moves easily. So a species' gain of Bader electrons overstates what the hole draws from the slab, most of all where its atom is bonded to the surface. A bond here is a distance within about 0.4 Å of the sum of two covalent radii.", "scale": "The calculation gives only differences, so each functional is made to match one measured line of each element, which no shift depends on: Si 2p3/2 at 107.1 eV in SiH4 gas (our estimate from the 107.3 eV that Ozaki et al., 2016 give for Si 2p, which we take for the doublet's centre); Cl 2p3/2 at 207.39 eV in HCl gas (as given by Beach, 1985); C 1s at 290.84 eV in CH4 gas (as given by Wang and Chong, 2025); Ti 2p3/2 at 453.8 eV from the Fermi level in titanium (as given by the X-Ray Data Booklet); N 1s at 405.52 eV in NH3 gas (as given by Jana and Herbert, 2023).", "known_errors": "Our lab check was on faces of metals, clean and with atoms or small molecules. r²SCAN missed 19 measured shifts of the substrate's own top atoms by 0.07 eV on average, or 20% of their mean size (RPBE by 0.06 eV and PBEsol by 0.06 eV), and by 0.1 at most, and had the right sign in 15 of the 15 of 0.2 eV or more. It missed 34 binding energies by 0.20 eV on average, or 0.05% (RPBE by 0.26 eV and PBEsol by 0.27 eV), and by 0.7 at most. In a change of those from one species or surface to another it missed by 0.29 eV, or 23% of the changes' mean size. That met our own marks. It had no case like this one, with such a species on this sort of substrate, so these values' errors may be larger. The scale of Ti is set in a metallic crystal, and carries over to other materials less well. On such scales r²SCAN's binding energies of gases were off from measurements by -0.1 to +0.1 eV for Sn, -1.2 to -0.3 eV for Ti, -1.1 to -0.3 eV for Cr, +0.3 to +0.4 eV for Fe and +0.2 to +0.9 eV for Co (at most 0.3%), and no other element was tested. A distance between such a line and another element's has that error too, and shifts between like compounds should be surer. On the molecules by which we chose the PAW files, r²SCAN's shifts differed on average from those of all-electron PySCF, whose whole core relaxes, by 0.18 eV for Si (7%; 6 molecules; 0.11 eV in the final-state part alone), 0.09 eV for Cl (3%; 7 molecules; 0.03 eV in the final-state part alone), 0.05 eV for C (1%; 10 molecules; 0.03 eV in the final-state part alone), 0.09 eV for Ti (3%; 3 molecules; 0.10 eV in the final-state part alone) and 0.04 eV for N (1%; 8 molecules; 0.02 eV in the final-state part alone). In tests on Al, Cu or Ru, a line moved by 0.02 eV on average and 0.07 at most with the holes twice as far apart, at the same coverage (6 holes, in PBEsol); by 0.01 eV on average and 0.02 at most with a finer k-mesh (6 holes, in PBEsol); by 0.04 eV on average and 0.14 at most with a cutoff of 600 eV and exact projectors (6 holes, in r²SCAN). At the top of a tall species the holes' distance moved one by 0.11 eV. No thicker slab of a metal was tested. No shift of a surface species from a free molecule was checked against measurements, and such a one also has the error of the face's vacuum level. The lines are for this coverage, and include the field of the species in the other cells. In three PBEsol tests outside metals, a quarter of the coverage moved a line by 0.14 to 0.37 eV, or 14 to 27% of the species' change to the vacuum level. A line also depends on its structure: bonds 0.02 Å shorter moved one molecule's Hf 4f by 0.22 eV.", "substrate": {"about": "Its own lines are of a hole in a supercell of 128 atoms of the bulk crystal, at the slab's calculated lattice. The scales' crystals have lattices of their own, so even a pure metal's line can differ a little from the one that sets its scale.", "binding_energy_eV": {"Ti 2p3/2": {"r²SCAN": 454.73, "RPBE": 454.75, "PBEsol": 454.76}, "N 1s": {"r²SCAN": 397.22, "RPBE": 397.22, "PBEsol": 397.43}}, "clean_face's_work_function_eV": {"r²SCAN": 2.71, "RPBE": 2.63, "PBEsol": 2.91}, "work_function_with_the_species_in_r²SCAN_eV": 3.33}, "lines": [{"line": "Si 2p3/2", "atom": "Si1", "which_is": "Si in Si(nPr)Cl3, bonded to C and 3 Cl, and to N of the surface", "atoms_like_it_with_itself": 1, "bond_lengths_ang": {"C": [1.89], "Cl": [2.12, 2.38, 2.39], "surface N": [1.73]}, "height_over_the_clean_face's_outermost_heavy_atom_ang": 2.3, "binding_energy_eV": {"r²SCAN": 102.51, "RPBE": 102.31, "PBEsol": 102.29}, "shifts": [{"from": "free Si(nPr)Cl3's Si bonded to C and 3 Cl", "eV": {"r²SCAN": -3.68, "RPBE": -3.74, "PBEsol": -3.56}, "initial-state_part_in_r²SCAN_eV": -1.25, "final-state_part_in_r²SCAN_eV": -2.43}], "in_r²SCAN": {"bader_charge_without_and_with_the_hole_e": [2.76, 1.89], "species'_gain_of_bader_electrons_with_the_hole": 0.91, "correction_for_the_hole's_images_already_included_eV": -0.01}}, {"line": "Cl 2p3/2", "atom": "Cl2", "which_is": "Cl in Si(nPr)Cl3, bonded to Si, and to Ti of the surface", "atoms_like_it_with_itself": 2, "bond_lengths_ang": {"Si": [2.39], "surface Ti": [2.5]}, "height_over_the_clean_face's_outermost_heavy_atom_ang": 2.4, "binding_energy_eV": {"r²SCAN": 199.44, "RPBE": 199.36, "PBEsol": 199.34}, "shifts": [{"from": "free Si(nPr)Cl3's Cl bonded to Si", "eV": {"r²SCAN": -4.0, "RPBE": -4.05, "PBEsol": -3.88}, "initial-state_part_in_r²SCAN_eV": -1.7, "final-state_part_in_r²SCAN_eV": -2.3}], "in_r²SCAN": {"bader_charge_without_and_with_the_hole_e": [-0.74, -0.05], "species'_gain_of_bader_electrons_with_the_hole": 0.39, "correction_for_the_hole's_images_already_included_eV": -0.05}}, {"line": "Cl 2p3/2", "atom": "Cl3", "which_is": "Cl in Si(nPr)Cl3, bonded to Si, and to Ti of the surface", "atoms_like_it_with_itself": 1, "bond_lengths_ang": {"Si": [2.12], "surface Ti": [2.77]}, "height_over_the_clean_face's_outermost_heavy_atom_ang": 2.7, "binding_energy_eV": {"r²SCAN": 200.55, "RPBE": 200.4, "PBEsol": 200.36}, "shifts": [{"from": "free Si(nPr)Cl3's Cl bonded to Si", "eV": {"r²SCAN": -2.9, "RPBE": -3.02, "PBEsol": -2.86}, "initial-state_part_in_r²SCAN_eV": -0.71, "final-state_part_in_r²SCAN_eV": -2.19}], "in_r²SCAN": {"bader_charge_without_and_with_the_hole_e": [-0.76, -0.1], "species'_gain_of_bader_electrons_with_the_hole": 0.51, "correction_for_the_hole's_images_already_included_eV": -0.04}}, {"line": "C 1s", "atom": "C4", "which_is": "C in Si(nPr)Cl3, bonded to 2 H, C and Si", "atoms_like_it_with_itself": 1, "bond_lengths_ang": {"H": [1.09, 1.09], "C": [1.53], "Si": [1.89]}, "height_over_the_clean_face's_outermost_heavy_atom_ang": 3.6, "doubt": "With a hole in every cell the work function is under 2 eV, so the species probably draws too many electrons. In one such test, putting the holes twice as far apart cut those by 30%, and the line by 0.11 eV.", "binding_energy_eV": {"r²SCAN": 285.12, "RPBE": 285.06, "PBEsol": 285.04}, "shifts": [{"from": "free Si(nPr)Cl3's C bonded to 2 H, C and Si", "eV": {"r²SCAN": -2.78, "RPBE": -2.87, "PBEsol": -2.76}, "initial-state_part_in_r²SCAN_eV": -1.01, "final-state_part_in_r²SCAN_eV": -1.77}], "in_r²SCAN": {"bader_charge_without_and_with_the_hole_e": [-0.66, -1.33], "species'_gain_of_bader_electrons_with_the_hole": 0.47, "correction_for_the_hole's_images_already_included_eV": -0.13}}, {"line": "C 1s", "atom": "C5", "which_is": "C in Si(nPr)Cl3, bonded to 2 H and 2 C", "atoms_like_it_with_itself": 1, "bond_lengths_ang": {"H": [1.1, 1.1], "C": [1.52, 1.53]}, "height_over_the_clean_face's_outermost_heavy_atom_ang": 2.9, "doubt": "With a hole in every cell the work function is under 2 eV, so the species probably draws too many electrons. In one such test, putting the holes twice as far apart cut those by 30%, and the line by 0.11 eV.", "binding_energy_eV": {"r²SCAN": 285.91, "RPBE": 285.83, "PBEsol": 285.76}, "shifts": [{"from": "free Si(nPr)Cl3's C bonded to 2 H and 2 C", "eV": {"r²SCAN": -2.39, "RPBE": -2.49, "PBEsol": -2.4}, "initial-state_part_in_r²SCAN_eV": -0.41, "final-state_part_in_r²SCAN_eV": -1.98}], "in_r²SCAN": {"bader_charge_without_and_with_the_hole_e": [-0.02, -1.1], "species'_gain_of_bader_electrons_with_the_hole": 0.4, "correction_for_the_hole's_images_already_included_eV": -0.09}}, {"line": "C 1s", "atom": "C6", "which_is": "C in Si(nPr)Cl3, bonded to 3 H and C", "atoms_like_it_with_itself": 1, "bond_lengths_ang": {"H": [1.09, 1.09, 1.09], "C": [1.52]}, "height_over_the_clean_face's_outermost_heavy_atom_ang": 3.8, "doubt": "With a hole in every cell the work function is under 2 eV, so the species probably draws too many electrons. In one such test, putting the holes twice as far apart cut those by 30%, and the line by 0.11 eV.", "binding_energy_eV": {"r²SCAN": 286.04, "RPBE": 285.94, "PBEsol": 285.86}, "shifts": [{"from": "free Si(nPr)Cl3's C bonded to 3 H and C", "eV": {"r²SCAN": -2.04, "RPBE": -2.16, "PBEsol": -2.05}, "initial-state_part_in_r²SCAN_eV": -0.5, "final-state_part_in_r²SCAN_eV": -1.54}], "in_r²SCAN": {"bader_charge_without_and_with_the_hole_e": [0.09, -1.14], "species'_gain_of_bader_electrons_with_the_hole": 0.51, "correction_for_the_hole's_images_already_included_eV": -0.09}}, {"line": "Ti 2p3/2", "atom": "Ti7", "which_is": "surface Ti bonded to 5 N, and to Cl of the species", "atoms_like_it_with_itself": 3, "bond_lengths_ang": {"N": [2.03, 2.09, 2.12, 2.14, 2.3], "species Cl": [2.5]}, "height_over_the_clean_face's_outermost_heavy_atom_ang": -0.1, "binding_energy_eV": {"r²SCAN": 454.82, "RPBE": 454.82, "PBEsol": 454.81}, "shifts": [{"from": "the substrate's own line", "eV": {"r²SCAN": 0.09, "RPBE": 0.06, "PBEsol": 0.06}, "initial-state_part_in_r²SCAN_eV": 0.2, "final-state_part_in_r²SCAN_eV": -0.11}], "in_r²SCAN": {"bader_charge_without_and_with_the_hole_e": [1.84, 1.46], "range_of_the_like_atoms'_initial-state_shifts_from_this_one_eV": [-0.05, 0.01], "correction_for_the_hole's_images_already_included_eV": 0.0}}, {"line": "N 1s", "atom": "N8", "which_is": "surface N bonded to 4 Ti, and to Si of the species", "atoms_like_it_with_itself": 1, "bond_lengths_ang": {"Ti": [2.26, 2.3, 2.3, 2.34], "species Si": [1.73]}, "height_over_the_clean_face's_outermost_heavy_atom_ang": 0.5, "binding_energy_eV": {"r²SCAN": 397.35, "RPBE": 397.29, "PBEsol": 397.48}, "shifts": [{"from": "the substrate's own line", "eV": {"r²SCAN": 0.13, "RPBE": 0.07, "PBEsol": 0.05}, "initial-state_part_in_r²SCAN_eV": -0.15, "final-state_part_in_r²SCAN_eV": 0.28}], "in_r²SCAN": {"bader_charge_without_and_with_the_hole_e": [-2.04, -1.62], "correction_for_the_hole's_images_already_included_eV": -0.01}}], "agreement_of_the_functionals": {"shifts_whose_sign_they_agree_on": 6, "shifts_whose_sign_they_disagree_on": 0, "other_shifts_within_0.1_eV_of_zero_in_one_or_more": 2, "their_mean_span": "0.12 eV, or 5% of the shifts' mean size"}, "clean_face's_top_atoms'_binding_energies_in_r²SCAN_eV": ["N bonded to 5 Ti, 0.0 Å deep: 396.83", "Ti bonded to 5 N, 0.2 Å deep: 454.80", "N bonded to 6 Ti, 2.2 Å deep: 397.44", "Ti bonded to 6 N, 2.2 Å deep: 454.55"], "structure": {"about": "In Å, with z along the outward normal. The atoms with lines are numbered, and the rest of the species and the slab's nearest atoms follow.", "cell_ang": [[10.77, 0.0, 0.0], [0.0, 10.77, 0.0], [0.0, 0.0, 21.0]], "atoms": ["Si1 0.00 0.00 0.00", "Cl2 0.50 -2.33 0.18", "Cl3 -2.04 -0.41 0.43", "C4 1.30 0.26 1.34", "C5 2.63 0.51 0.62", "C6 3.82 0.73 1.55", "Ti7 -0.28 2.20 -2.31", "N8 0.18 0.03 -1.72", "H 3.97 -0.14 2.19", "H 3.65 1.60 2.19", "H 4.73 0.90 0.98", "H 2.52 1.39 -0.02", "H 2.85 -0.36 -0.02", "H 1.05 1.11 1.96", "H 1.38 -0.63 1.97", "Cl -0.44 2.33 0.18", "N -0.69 4.19 -2.31", "N -0.27 2.08 -4.40", "N 1.81 2.53 -2.30", "N -2.36 1.69 -2.32", "Ti 2.30 0.45 -2.37", "Ti 0.57 -2.15 -2.31", "Ti -2.03 -0.40 -2.34", "N 2.65 -1.64 -2.30", "Ti 0.14 0.02 -4.49", "Ti -0.68 4.14 -4.43", "N 4.29 0.86 -2.28", "Ti -2.77 3.75 -2.43", "Ti 1.40 4.60 -2.44", "Ti 1.78 2.48 -4.42", "Ti -2.31 1.67 -4.42", "N -1.53 -2.47 -2.32", "N 0.98 -4.14 -2.31", "Ti 3.87 2.94 -2.44", "Ti 4.73 -1.23 -2.44", "N -4.01 -0.81 -2.28", "N 2.20 0.43 -4.40", "N 0.55 -2.03 -4.40", "N -1.91 -0.38 -4.39", "N -2.75 3.75 -4.42"]}, "run_times": ["the ground state of a slab in VASP, in PBEsol and then RPBE and then r²SCAN (118 atoms): 2,309 s on 16 vCPUs (AMD EPYC).", "a core hole of a slab in VASP, in PBEsol and then RPBE and then r²SCAN, 8 runs (118 atoms): 2,159 to 4,715 s each on 16 vCPUs (AMD EPYC, Intel Xeon)."]}